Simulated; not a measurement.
{"formula": "Fe2Ga3", "space_group": "P-3m1", "property": "orbital make-up of the electronic states", "method": {"name": "r²SCAN, with Löwdin's projections of the states", "program": "our DFT code", "known_error": "In our tests on 61 crystals, our DFT code and VASP agreed within 0.05 eV on a centre and 1 point on a share nine times in ten, but another choice of orbitals often changes a share by 10 to 60% of itself, and typically moves a centre by 0.1 eV, or by 0.3 for an early metal's d and 0.7 for a metal's p."}, "notes": ["Our DFT code projects the states on free atoms' orbitals, made orthogonal by Löwdin's method, and our own script averages over energy, so counts and shares are approximate.", "A shell's centre is the mean energy of the middle 80% of its filled states, over all its element's atoms, and its marks are the means around their 10% and 90% points. Its count includes its share of the bonds, so a formally empty shell has one too.", "Energies are from the Fermi level, and states are counted down to −12 eV, or −17 for Ga 4s and Ga 4p. A shell may have gaps between its marks, so its centre is a mean and needn't be a level. Weight in a distant band can pull a mark far out, and the centre too.", "Densities of states are of both spins, and are converged to about 5%, except beside narrow peaks and in dips. Those at the Fermi level are averaged over about 0.1 eV, so beside a steep edge they take in its tail.", "The rest of the states lies in shells that aren't named, such as most elements' outer s, or in no orbital, as between the atoms. Most metals' empty p shells aren't projected on, so their neighbours' counts and shares take in part of that weight.", "The remaining notes are on the crystal's structure and ground state.", "r²SCAN puts the magnetic metals Cr, Fe and Co too low in energy beside many of their compounds, so one that has been made can seem unstable, most of all where that element is among its competing phases.", "r²SCAN can give a metal moments that are too large, or that the real one lacks, and can choose the wrong order."], "caution": "The crystal's structure or ground state is in some doubt; see the notes after the results.", "values": {"filled_shells": {"Fe 3d": {"electrons_per_atom": 6.8, "centre_eV": -2.71, "lower_mark_eV": -4.6, "upper_mark_eV": -0.9}, "Ga 4s": {"electrons_per_atom": 1.1, "centre_eV": -6.97, "lower_mark_eV": -10.0, "upper_mark_eV": -2.9}, "Ga 4p": {"electrons_per_atom": 2.3, "centre_eV": -3.82, "lower_mark_eV": -8.4, "upper_mark_eV": -0.9}}, "states_at_the_fermi_level_per_eV_per_atom": 0.3, "mean_states_per_eV_per_atom_in_ranges_from_the_fermi_level": {"−1.5 to 0 eV": 0.58, "−0.3 to 0 eV": 0.34, "0 to 0.3 eV": 0.35, "0 to 1.5 eV": 0.61}, "shares_at_the_fermi_level_percent": {"Fe 3d": 58, "Ga 4p": 34, "Ga 4s": 4, "the rest": 4}, "states_at_the_fermi_level_per_eV_per_atom_of_its_element": {"Fe 3d": 0.44, "Ga 4s": 0.022, "Ga 4p": 0.17}}, "structure": {"cell": {"a": 4.147, "c": 4.938}, "sites": [["Fe", "2d", "1/3", "2/3", 0.1043], ["Ga", "1a", 0, 0, 0], ["Ga", "2d", "1/3", "2/3", 0.6142]], "relaxed_in": "r²SCAN", "starting_structure": "a calculated one from the Alexandria database"}, "ground_state": {"method": "r²SCAN", "program": "our DFT code", "energy_above_hull_meV_per_atom": 9, "magnetic_order": "antiferromagnetic", "kind_of_order_is_decided_in_this_method": false}, "notes_on_the_results": {"notes": ["Within 1.5 eV of the Fermi level the density of states, per eV and atom and averaged over about 0.1 eV, is highest (1.07) at −1.35 eV. Within 1.5 eV of the Fermi level it is lowest (0.30) at the Fermi level.", "The remaining notes are on the crystal's structure and ground state.", "The magnetic order is undecided, since the lowest states are too close to rank with confidence."]}, "run_times": {"this_property": ["Our DFT code, r²SCAN single point with density of states (10 atoms, 400 k-points, 2,268-point k-mesh for the density of states, spin-polarised): 41 s on 16 vCPUs (AMD EPYC)."]}}